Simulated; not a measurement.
{"formula": "ScAlCr2O6", "space_group": "R3", "property": "lattice thermal conductivity", "of": {"temperature_K": 300}, "method": {"name": "the phonons' Boltzmann equation with three-phonon, four-phonon and isotope scattering but none by spins, and wave-like tunnelling between branches, on forces from r²SCAN+U", "program": "The DFT code, phono3py 4.13 and FourPhonon 1.3, with our own scripts for the force constants", "known_error": "In our test of r²SCAN near 300 K on 44 crystals that are bonded in three dimensions, it lay typically 13% above single crystals' measured values and 50% above polycrystals', and one in ten was off by a factor of 2. None of those was a metal or a magnet, or held hydrogen."}, "notes": ["The conductivity is a mean over directions, for the perfect lattice as it is at 0 K, whether or not that survives to this temperature.", "The force constants were fitted to the forces in 142 randomly displaced supercells, with Born charges found by perturbation theory with PBEsol+U, on the crystal as relaxed in that, with a U of 2.8 eV on Cr.", "The forces are those of the ferromagnetic state that was calculated, at 0 K. Heat that the spins carry is left out, and so is their scattering of phonons. That scattering would lower the lattice's part, above all where the spins are disordered. In our test at 300 K, MnF₂, MnO and MnTe, and NiO and Fe₂O₃ with a U, came out at 0.7 to 1.4 times their measured conductivities, but Cr₂O₃ at 3.4 times.", "The strongest bonds set the cubic forces' share, which says little of a loosely held atom.", "The carriers' medians are weighted by the heat that each mode carries, and that of the free path needn't be the product of the other two. These medians follow whichever modes still carry the heat, so more scattering can raise them.", "Branches are counted from the lowest at each wavevector.", "The phonons' mesh has 1,089 wavevectors, and a listed mode's share of the heat is that of all its equivalent wavevectors together. The modes nearest Γ also stand for the longer waves that the mesh misses, so their shares, and those of the lowest frequencies, depend on the mesh.", "Tunnelling between branches is in the conductivity, and is left out of the shares of the heat and of the medians.", "The grains' walls are taken to scatter every phonon.", "The crystal is taken as perfectly ordered, and any mixing of its elements on one kind of site, as in a solid solution, would usually lower the conductivity, and greatly if their masses differ widely.", "An element's sites are numbered in the order in which the structure lists them.", "The heat capacity and the diffusivity too are the vibrations' alone.", "Wavevectors q are in the reciprocal axes of the conventional cell.", "The remaining notes are on the crystal's structure and ground state.", "In our tests on oxides, the gap in r²SCAN with a U missed measured ones by 0.5 eV on average, and was about as often too wide as too narrow.", "r²SCAN+U can choose the wrong magnetic order, or give one to a crystal that really has none."], "structure": {"cell": {"a": 5.021, "c": 13.595}, "sites": [["Sc", "3a", 0, 0, 0], ["Al", "3a", 0, 0, 0.4916], ["Cr", "3a", 0, 0, 0.2907], ["Cr", "3a", 0, 0, 0.795], ["O", "9b", 0.0152, 0.7173, 0.3938], ["O", "9b", 0.023, 0.3464, 0.5542]], "relaxed_in": "r²SCAN+U (U = 1 eV on Cr)", "starting_structure": "a calculated one from the Alexandria database"}, "values": {"conductivity_W_per_m_K": 21, "conductivity_by_axis_W_per_m_K": {"a": 21, "b": 21, "c": 21}, "isotopically_pure_conductivity_W_per_m_K": 21, "conductivity_in_100_nm_grains_W_per_m_K": 11, "frequency_below_which_heat_is_carried_in_100_nm_grains_cm-1": {"50%": 141, "90%": 309}, "percent_of_heat_by_the_lowest_three_branches_in_100_nm_grains": 76, "lattice_thermal_diffusivity_mm2_per_s": 7.1, "isochoric_heat_capacity_MJ_per_m3_K": 2.96, "heat_carriers": {"median_free_path_nm": 76, "median_speed_km_per_s": 4.7, "median_lifetime_ps": 14, "percent_of_heat_capacity_that_carries_half_the_heat": 0.8}, "frequency_below_which_heat_is_carried_cm-1": {"50%": 101, "90%": 246}, "percent_of_heat_by_frequency_cm-1": {"0 to 50": 8, "50 to 100": 40, "100 to 150": 26, "150 to 200": 12, "200 to 250": 4, "250 to 300": 4, "300 to 350": 2, "over 350": 4}, "percent_of_heat_by_branch": {"1": 30, "2": 28, "3": 29, "4": 2, "5": 2, "6": 1, "7 to 30": 8}, "modes_that_carry_the_most_heat": [{"branch": 3, "at": "q = (1/11, 0, 0)", "equivalent_wavevectors": 6, "frequency_cm-1": 64, "speed_km_per_s": 9.1, "lifetime_ps": 49, "percent_of_heat": 7.2}, {"branch": 2, "at": "q = (1/11, 0, 0)", "equivalent_wavevectors": 6, "frequency_cm-1": 38, "speed_km_per_s": 5.4, "lifetime_ps": 68, "percent_of_heat": 3.5}, {"branch": 3, "at": "q = (0, 0, 1/3)", "equivalent_wavevectors": 2, "frequency_cm-1": 70, "speed_km_per_s": 8.4, "lifetime_ps": 59, "percent_of_heat": 3.5}, {"branch": 1, "at": "q = (1/11, 0, 0)", "equivalent_wavevectors": 6, "frequency_cm-1": 33, "speed_km_per_s": 4.7, "lifetime_ps": 78, "percent_of_heat": 3.1}, {"branch": 1, "at": "q = (1/11, 0, 1/3)", "equivalent_wavevectors": 6, "frequency_cm-1": 52, "speed_km_per_s": 4.8, "lifetime_ps": 72, "percent_of_heat": 3.0}, {"branch": 1, "at": "q = (0, 1/11, 1/3)", "equivalent_wavevectors": 6, "frequency_cm-1": 52, "speed_km_per_s": 4.8, "lifetime_ps": 68, "percent_of_heat": 2.8}, {"branch": 3, "at": "q = (1/11, 0, 1/3)", "equivalent_wavevectors": 6, "frequency_cm-1": 96, "speed_km_per_s": 8.7, "lifetime_ps": 18, "percent_of_heat": 2.5}, {"branch": 2, "at": "q = (0, 1/11, 1/3)", "equivalent_wavevectors": 6, "frequency_cm-1": 55, "speed_km_per_s": 5.2, "lifetime_ps": 46, "percent_of_heat": 2.2}], "heat_capacity_weighted_anharmonic_linewidth_percent_of_frequency": 0.84, "cubic_forces_at_classical_thermal_displacements_percent_of_harmonic": 13, "four_phonon_percent_of_heat_carrying_phonons_scattering": 2, "tunnelling_percent_of_conductivity": 1}, "ground_state": {"method": "r²SCAN+U", "program": "dft", "energy_above_hull_meV_per_atom": 45, "magnetic_order": "ferromagnetic"}, "notes_on_the_results": {"notes": ["The conductivity would be 2% higher without four-phonon scattering, and unchanged in the relaxation-time approximation.", "Our own correction for the longest sound waves, which phono3py's mesh samples poorly, gives 14% of the conductivity.", "By the fitted force constants, the lowest optical mode at Γ is 236 cm⁻¹, moving the atoms mostly along c, with 49% of its kinetic energy on Sc and 37% on Cr (29% on Cr1); and the lowest mode of the waves that double the cell, at q = (0, 1/2, 1), is 157 cm⁻¹, with 35% of its kinetic energy on Sc, 34% on Cr (19% on Cr2 and 15% on Cr1) and 26% on O (14% on O2 and 12% on O1). A mode can be low because its atoms are heavy, so these shares needn't show which atom is held most loosely.", "A separate calculation of its harmonic spectrum, by frozen waves, found no imaginary mode at its own wavevectors."]}, "run_times": {"this_property": ["Drawing of randomly displaced supercells: 2 s on 4 vCPUs (AMD EPYC).", "r²SCAN+U single point, 114 runs (spin-polarised): from 7 s (50 atoms, 6 k-points) to 21 s (40 atoms, 12 k-points) on 16 vCPUs (AMD EPYC), summing to 24 min.", "r²SCAN+U single point, 32 runs (spin-polarised): from 14 s (30 atoms, 9 k-points) to 29 s (40 atoms, 2×2×2 k-mesh) on 4 vCPUs (AMD EPYC), summing to 11 min.", "PBEsol+U single point, 2 runs (10 atoms, spin-polarised): 9 s (98 k-points) and 18 s (432 k-points) on 4 vCPUs (AMD EPYC).", "PBEsol+U relaxation (10 atoms, 98 k-points, spin-polarised, 5 steps): 14 s on 4 vCPUs (AMD EPYC).", "PBEsol+U single point with band energies (10 atoms, 432 k-points, bands at 91 k-points, spin-polarised): 12 s on 16 vCPUs (AMD EPYC).", "PBEsol+U single point with band energies, 2 runs (10 atoms, 432 k-points, spin-polarised): 18 s (bands at 23 k-points) and 18 s (bands at 15 k-points) on 4 vCPUs (AMD EPYC).", "PBEsol+U DFPT permittivity and Born charges with their ground state (10 atoms, 162 k-points, further k-points of its own for the field's response, spin-polarised): 13 s on 16 vCPUs (AMD EPYC).", "phono3py and FourPhonon, phonon Boltzmann transport with three-phonon scattering and randomly sampled four-phonon processes, after a fit of force constants to given forces (10 atoms, 1,089 three-phonon q-points): 4.0 min on 16 vCPUs (Intel Xeon).", "Together these used 8.5 vCPU-hours."]}}